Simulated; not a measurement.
{"formula": "BaAm2Si2S8", "space_group": "Cc", "property": "Bader charges", "method": {"name": "r²SCAN, with Bader's analysis of the density", "program": "our DFT code", "known_error": "In our tests on over 100 crystals, our DFT code's and VASP's mean charges of an element differed by 0.01 e in the median, and by about 0.3 e at most, in perchlorates, where our DFT code's match a calculation with all the electrons."}, "notes": ["Sites are numbered by element in the order of the structure's list, and are given only where an element's atoms differ by 0.05 e or more.", "A Bader charge is not an oxidation state: in a salt it's usually smaller, and in an alloy it also counts how the atoms share the space.", "Our own script averages the atoms' charges, and gives any maximum of the density on a bond between two like atoms of a non-metal or metalloid to those atoms.", "The values leave out spin–orbit coupling.", "The remaining notes are on the crystal's structure and ground state.", "Nearly all the compounds of Am from which the hull is built are copies of like elements' compounds, so a missing competing phase is likelier than usual.", "A partly filled 5f shell has several states in r²SCAN, and a calculation can end in one that is up to 0.1 eV per atom above the lowest, with another gap and another ranking of the magnetic orders. In our tests against measurement, r²SCAN bound trivalent americium too weakly, by about 0.8 eV for each Am atom, and tetravalent by 0.4. So it can make americium divalent where it really isn't.", "The ground state's moments on americium are the spins alone, without the orbital moments that spin–orbit coupling brings. In trivalent americium, the usual kind, the orbital moment cancels the spin, so americium may really have no moment.", "r²SCAN puts the filled 5f levels of americium too high and the empty ones too low, so the real gap may be much wider than r²SCAN's.", "r²SCAN can choose the wrong magnetic order, or give one to a crystal that really has none."], "values": {"mean_charges_e": {"Ba": 1.54, "Am": 1.86, "Si": 2.71, "S": -1.33}, "charges_of_unlike_sites_e": {"S1": -1.31, "S2": -1.37, "S3": -1.35, "S4": -1.33, "S5": -1.31, "S6": -1.3, "S7": -1.36, "S8": -1.32}, "mean_basin_volumes_Å3": {"Ba": 27.2, "Am": 20.9, "Si": 5.4, "S": 30.4}}, "structure": {"cell": {"a": 15.538, "b": 9.305, "c": 10.174, "beta": 118.55}, "sites": [["Ba", "4a", 0, 0.0753, 0], ["Am", "4a", 0.1714, 0.449, 0.4805], ["Am", "4a", 0.3257, 0.1011, 0.9847], ["Si", "4a", 0.0867, 0.2701, 0.7171], ["Si", "4a", 0.2605, 0.2388, 0.2615], ["S", "4a", 0.0049, 0.4004, 0.7872], ["S", "4a", 0.0087, 0.2735, 0.4789], ["S", "4a", 0.1097, 0.0662, 0.8185], ["S", "4a", 0.1219, 0.3361, 0.182], ["S", "4a", 0.2328, 0.3486, 0.7939], ["S", "4a", 0.2617, 0.025, 0.1915], ["S", "4a", 0.326, 0.2381, 0.4988], ["S", "4a", 0.3313, 0.3624, 0.1621]], "relaxed_in": "r²SCAN", "starting_structure": "a guess, made by putting other elements into another crystal's structure, with its cell estimated from like compounds, by learned potentials and a fit to DFT's volumes"}, "ground_state": {"method": "r²SCAN", "program": "our DFT code", "energy_above_hull_meV_per_atom": 16, "magnetic_order": "ferromagnetic"}, "run_times": {"this_property": ["Our DFT code, r²SCAN single point with Bader charges (26 atoms, 4×4×4 k-mesh, spin-polarised): 1.8 min on 16 vCPUs (AMD EPYC)."]}}